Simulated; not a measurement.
{"formula": "RhP", "space_group": "Pnma", "property": "band gap", "method": {"name": "HSE06, without phonons or spin–orbit coupling", "program": "dft", "known_error": "In our tests HSE06 closed several narrow gaps, of up to 0.3 eV, and an optical one of 0.75 eV. A zero can also be false where the real crystal has a lower symmetry."}, "values": {"band_gap_eV": 0.0}, "measured": ["Measured on RhP (phase not stated): band gap 0 eV (a metal, no gap)."], "structure": {"cell": {"a": 5.493, "b": 3.467, "c": 5.851}, "sites": [["Rh", "4c", 0.0074, 0.25, 0.1981], ["P", "4c", 0.306, 0.25, 0.9167]], "relaxed_in": "r²SCAN", "starting_structure": "a calculated one from the Open Quantum Materials Database"}, "ground_state": {"method": "r²SCAN", "program": "dft", "energy_above_hull_meV_per_atom": 104, "band_gap_eV": 0.0, "magnetic_order": "none"}, "run_times": {"this_property": ["HSE06 single point with band energies (8 atoms, 160 k-points, bands at 7 k-points): 24 s on 16 vCPUs (Intel Xeon)."]}}